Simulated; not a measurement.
{"formula": "YSc2ZrSb2", "space_group": "I4mm", "property": "magnetic ground state among collinear orders", "method": {"name": "r²SCAN", "program": "dft", "known_error": "On metals with no moment on V to Ni or in an f shell in our tests, it told rightly whether a magnet has a net moment or is an antiferromagnet in 4 of 7, gave moments to 7 of 18 that have no magnetic order, and made weak magnets' moments several times too large. Its competing phases and elements may have used any of our builds. Put on one zero, their energies agreed within 0.13 meV per atom in nine of ten, but about one magnetic run in fifty ended in another state."}, "notes": ["The moments are spins alone, and a site's is that within a sphere whose radius is about 0.4 of its atom's shortest bond.", "The values with spin–orbit coupling rest on a further run, with no atom moved and the spins started along c. All the others leave it out.", "The polarisation is averaged over about 0.1 eV."], "caution": "Some of these results are doubtful; see the notes after them.", "values": {"magnetic_order": "ferromagnetic", "kind_of_order_is_decided_in_this_method": false, "net_moment_μB_per_formula_unit": 1.5, "magnetisation_T": 0.12, "site_moments_μB": {"Y": 0.04, "Sc": 0.43, "Zr": 0.11}, "spin_polarisation_at_fermi_level_percent": 28, "with_spin_orbit": {"sizes_of_spin_moments_μB": {"Sc": 0.42}, "net_spin_moment_μB_per_formula_unit": 1.45}, "without_it_on_the_same_k_points": {"sizes_of_spin_moments_μB": {"Sc": 0.42}, "net_spin_moment_μB_per_formula_unit": 1.44}, "list_of_orders": [{"order": "parallel spins", "energy_meV_per_magnetic_atom": 0}, {"order": "spins opposed in none of the Sc–Sc pairs at 2.99 Å and all at 8.10 Å", "energy_meV_per_magnetic_atom": 2.1}, {"order": "spins opposed in half of the Sc–Sc pairs at 2.99 Å and all at 8.10 Å (0.3 μB on Sc)", "energy_meV_per_magnetic_atom": 11.3}, {"order": "spins opposed in half of the Sc–Sc pairs at 2.99 Å and half at 8.10 Å (0.2 μB on Sc)", "energy_meV_per_magnetic_atom": 11.5}]}, "structure": {"cell": {"a": 4.228, "c": 16.202}, "sites": [["Y", "2a", 0, 0, 0], ["Sc", "4b", 0, 0.5, 0.184], ["Zr", "2a", 0, 0, 0.3579], ["Sb", "2a", 0, 0, 0.5487], ["Sb", "2a", 0, 0, 0.8138]], "relaxed_in": "r²SCAN", "starting_structure": "a calculated one from the Open Quantum Materials Database"}, "ground_state": {"method": "r²SCAN", "program": "dft", "energy_above_hull_meV_per_atom": 80}, "notes_on_the_results": {"notes": ["By their coarse meshes of k-points, the list's energies can be several meV off.", "The magnetic order is undecided, since the lowest states are too close to rank with confidence. One of them has opposed spins and no net moment, and the values are for another. DFT often gives a metal weak moments that the real one lacks, so this one's may not be real.", "This is the lowest state found from ten collinear starts. The list's distances and energies, per Sc, are from rougher runs with fewer k-points, on the structure relaxed from parallel spins. With the full k-points, and relaxed only where that promised a gain, the best other state lies 0.6 meV per Sc higher. The list leaves out further states, from +11.7 up."]}}